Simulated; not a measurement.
{"formula": "ZrZn3", "space_group": "P6_3/mmc", "property": "relaxed structure and formation energy", "method": {"name": "r²SCAN", "program": "dft", "known_error": "On alloys and other crystals with few anions or none in our tests, it missed measured formation enthalpies by 0.05 eV per atom and volumes by 1.5% on average. Its competing phases and elements may have used any of our builds. Put on one zero, their energies agreed within 0.13 meV per atom in nine of ten, but about one magnetic run in fifty ended in another state."}, "notes": ["A learned potential took the relaxation's first steps, and DFT finished it. No distortion of lower symmetry was looked for, except any that an order of spins or orbitals brings, so the crystal may be unstable against one.", "The hull is built from a list of measured and predicted phases of these elements, in the same method. Most of those were relaxed by a learned potential and then loosely by DFT, which in a few left the potential's cell as it was.", "In our tests the cohesive energies of 22 transition metals missed by 0.4 eV per atom on average, and a compound carries its elements' errors in proportion.", "The states at the Fermi level are averaged over about 0.1 eV.", "The formation energy is relative to ω-Zr (lower in r²SCAN than its usual form) and hcp Zn.", "The relaxed crystal is itself among the listed phases, one from the Materials Project."], "values": {"formation_energy_eV_per_atom": -0.322, "energy_above_hull_meV_per_atom": 0, "cohesive_energy_eV_per_atom": 2.85, "band_gap_eV": 0.0, "states_at_fermi_level_per_eV_per_atom": 0.42, "unenhanced_sommerfeld_coefficient_mJ_per_K2_per_mol_of_atoms": 1.0, "density_g_per_cm3": 7.45, "volume_Å3_per_atom": 16.01, "magnetic_order": "none", "dimensions_of_bonding": 3, "is_polar": false, "nearest_neighbours_Å": {"Zn–Zn": 2.68, "Zr–Zn": 2.81}, "neighbours": {"Zr": "12 Zn (6 at 2.81 and 6 at 2.93 Å) [anticuboctahedron]", "Zn": "8 Zn (4 at 2.68, 2 at 2.74 and 2 at 3.11 Å) and 4 Zr (2 at 2.81 and 2 at 2.93 Å) [anticuboctahedron]"}, "lowest_mixture_of_other_formulas": [{"formula": "ZrZn4", "space_group": "Fm-3m", "share_of_atoms": 0.625, "formation_energy_eV_per_atom": -0.284, "structure_is_by_analogy": true}, {"formula": "ZrZn2", "space_group": "Fd-3m", "share_of_atoms": 0.375, "formation_energy_eV_per_atom": -0.374, "structure_is_from": "the Materials Project"}], "energy_above_that_mixture_meV_per_atom": -4}, "structure": {"cell": {"a": 5.851, "c": 4.32}, "sites": [["Zr", "2c", "1/3", "2/3", 0.25], ["Zn", "6h", 0.8437, 0.6874, 0.25]], "relaxed_in": "r²SCAN", "before_relaxation": {"source": "a calculated one from the Materials Project", "space_group": "P6_3/mmc", "cell": {"a": 5.847, "c": 4.331}, "sites": [["Zr", "2c", "1/3", "2/3", 0.25], ["Zn", "6h", 0.8434, 0.6868, 0.25]]}}, "notes_on_the_results": {"notes": ["Another structure of this formula, one from our own calculations in space group Cmcm, is level with the crystal, and has nearly the same volume.", "No lower state came from starting with parallel or opposed spins."]}, "run_times": {"relaxation_and_ground_state": ["The learned potential PET-MAD, first guess at the structure, which DFT may not use (8 atoms): 11 s on 4 vCPUs (Intel Xeon).", "r²SCAN single point, 8 runs: from 5 s (8 atoms, 288 k-points, light settings) to 17 s (8 atoms, 288 k-points, spin-polarised, light settings) on 4 vCPUs (AMD EPYC), summing to 84 s.", "r²SCAN single point, 3 runs (16 atoms, 144 k-points, spin-polarised, light settings): 8 to 9 s each on 16 vCPUs (AMD EPYC), summing to 26 s.", "r²SCAN relaxation (8 atoms, 441 k-points, 5 steps): 13 s on 4 vCPUs (AMD EPYC).", "r²SCAN relaxation (8 atoms, 972 k-points, 5 steps): 9 s on 16 vCPUs (AMD EPYC).", "r²SCAN single point with band energies (8 atoms, 441 k-points, bands at 152 k-points): 15 s on 4 vCPUs (AMD EPYC).", "Together these used 18 vCPU-minutes."]}}